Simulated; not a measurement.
{"series": "MoH2Cp2* → MoHCp2* + H* (Cp is cyclopentadienyl, C5H5) on Mo(321)", "what_changes": "the layer that covers the face", "about": "These values are gathered from the members' own records, and the series may have further members that aren't given here. A pair of members is compared in the methods that have both. The methods disagree on it if two put it in opposite orders, each by more than any stated margin, and it's otherwise too close to tell if one is within that margin. Signs are counted likewise. A percentage is null where the mean size is within the margin. Agreement between methods doesn't show that they're right.", "quantities": [{"quantity": "the top above the free molecule, in eV", "methods_and_checks": ["Plane-wave PAW DFT. rev-vdW-DF2 made the structures and vibrations, from starts that learned potentials proposed, and r²SCAN+rVV10, optB88-vdW and RPBE are single points on those structures. optB88-vdW is close kin to rev-vdW-DF2, so their agreement shows little. RPBE has no dispersion, so it binds large fragments too weakly, to the slab and to each other. A star marks what is adsorbed. Energies are electronic, with no zero-point energy unless they say so. PET-MAD ran with D3 dispersion. A covered cell keeps its whole layer, and no barrier to getting through that is counted. Against 15 barriers of small molecules on Ru, Rh, Ir and NiAl, derived from measurements (three are those of functionals that match molecular beams, one of them RPBE), the mean absolute error was 0.41 eV (46% of the mean size) in rev-vdW-DF2, 0.50 (55%) in r²SCAN+rVV10, 0.35 (39%) in optB88-vdW and 0.16 (18%) in RPBE. On average rev-vdW-DF2 put the 7 from the gas 0.56 eV (77%) too low, the 5 splittings on the surface 0.29 eV (31%) too low and the 3 recombinations 0.28 eV (22%) too high. In rev-vdW-DF2, 29 differences between them of over 0.2 eV (0.87 on average) were 58% off, and 86% had the right sign. So rev-vdW-DF2 missed our pass mark (0.2 eV and 25%, with differences under 50% off and 85% right in sign). RPBE met it. Trends between faces are barely tested. No measured case had a halogen, a precursor or a large ligand, or was on Mo or a silicide. That check is of clean faces. Among spectators only two values were checked, water's binding among O on Ru and CO's barrier to burning among O on Rh (with 0.44 of a layer, against the measured 0.5), and the mean absolute error was 0.18 eV (20% of the mean size) in rev-vdW-DF2, 0.33 (37%) in r²SCAN+rVV10, 0.18 (21%) in optB88-vdW and 0.27 (30%) in RPBE. These are too few for a pass."], "members": [{"member": "none", "rev-vdW-DF2": -4.48, "r²SCAN+rVV10": -5.0, "optB88-vdW": -4.15, "RPBE": -2.1}, {"member": "(Cp)*, 3 in the cell, or 1.8 a nm² (Cp is cyclopentadienyl, C5H5)", "note": "Its own record lists doubts.", "rev-vdW-DF2": -3.35, "r²SCAN+rVV10": -3.79, "optB88-vdW": -3.09, "RPBE": -0.26}, {"member": "CO*, 11 in the cell, or 6.6 a nm²", "note": "Its own record lists doubts.", "rev-vdW-DF2": -3.17, "r²SCAN+rVV10": -3.31, "optB88-vdW": -2.92, "RPBE": -0.11}, {"member": "H*, 18 in the cell, or 10.8 a nm²", "note": "Its own record lists doubts.", "rev-vdW-DF2": -3.08, "r²SCAN+rVV10": -3.47, "optB88-vdW": -2.57, "RPBE": -0.23}, {"member": "NH*, 18 in the cell, or 10.8 a nm²", "note": "On the lowest proposed path DFT found no saddle, and its start relaxed straight to the products. Its own record lists doubts.", "r²SCAN+rVV10": -0.87, "optB88-vdW": -0.01, "RPBE": 2.68}, {"member": "O*, 18 in the cell, or 10.8 a nm²", "note": "On the lowest proposed path DFT found no saddle, and its start relaxed straight to the products. Its own record lists doubts.", "rev-vdW-DF2": -1.53, "r²SCAN+rVV10": -1.9, "optB88-vdW": -1.38, "RPBE": 1.19}]}]}